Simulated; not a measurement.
{"property": "formation energy and charge levels of a defect in a 2D semiconductor or insulator", "host": "monolayer WSe₂ (2H)", "formula": "WSe2", "defect": "Sc on a site of W beside an adatom of H", "symbol": "Sc_W–H_ad", "series": ["Atoms on a site of W, beside an adatom of H, in monolayer WSe₂, with what is put in changing", "Monolayers with Sc on the site of a cation beside H as an adatom, with the host changing"], "method": "Plane-wave PAW DFT in our DFT code, on a free-standing monolayer that repeats only in its plane, with no symmetry and no vibrations. r²SCAN+rVV10 made 111 rough relaxations in a cell of 48 sites at one k-point, from different sites, remade bonds, random moves and net spins, and from the lowest neutral shapes among 120 relaxations in a learned potential. The search had no starts from the learned potential PET-MAD. In 3,051 other cases its starts gave a neutral form over 0.1 eV (4% of a typical gap) below the other first starts' in 1.0%, and such a form of another defect in 2.4%. That test covered only neutral states. r²SCAN+rVV10 relaxed the lowest few at each charge in the main cell of 108 sites at Γ, and HSE06, which has no dispersion here, relaxed the lowest few of those, and each charge's shape at the next. r²SCAN+rVV10 also tried HSE06's lowest. rev-vdW-DF2 relaxed only r²SCAN+rVV10's lowest, or failing that HSE06's. Each of these three functionals has its own lattice, which is held. Forces were brought under 0.025 eV/Å. The charges from −2 to +2 were tried. The screened hybrid is a single point on HSE06's structure. It is r²SCAN with a share of exact exchange that follows the sheet's calculated screening, from 6% at short range to 100% at long range. Spin–orbit coupling is only in the values that name it, which are single points with any moment along the normal. Each listed charge's lowest state in the main cell was tested by our DFT code's search for lower electronic states. A charged cell is corrected to a lone defect by our own form of the dielectric-slab correction (after Komsa and others, Phys. Rev. X 4, 031044), with r²SCAN+rVV10's static polarisabilities and the far atoms' potentials.", "lab_check_and_known_error": "This kind missed its lab check for levels, sites and ionisation energies, and passed it for the type of doping. The levels were measured by tunnelling in Mo and W dichalcogenides on substrates, while these sheets are free, and are themselves uncertain by 0.1 to 0.35 eV. With spin–orbit shifts added, HSE06's one-electron levels missed 21 measured depths by 0.30 eV on average (14% of the gap, against a mark of 10%), mostly by being shallower, and ordered 87% of clearly different pairs rightly. Its charge transition levels missed 12 by 0.29 eV (15%), the screened hybrid's by 0.27 (14%), and both ordered only 55% rightly. HSE06 had the measured type of doping in 24 of 26 cases, and the site, shape or spin in 10 of 14, some of them measured on thicker crystals, and two hosts' ionisation energies missed by 3% on average. Before doubtful measurements were set aside those were 25 of 29, 10 of 15 and, for three hosts, 6%. No formation energy was checked against a measurement. In r²SCAN+rVV10, and mostly in Mo and W dichalcogenides, a cell about twice as large moved formation energies and levels by 0.02 eV on average (under 1% of the mean energy or gap), though a shallow carrier's can move by 0.2. In that functional VASP repeated 49 formation energies to 0.02 eV on average (0.7% of their mean size), and 99 levels to under 0.01 eV (0.3% of the gap). In 59 cases from across this kind, a search with three times the starts found an HSE06 state that was over 0.1 eV lower (4% of a typical gap) at 10 of 195 charges, by up to 0.85 eV, though at none in a Mo or W dichalcogenide.", "definitions": "A defect counts as named while its guests stay near their sites and no other atom leaves its own by most of a bond. Other defects of the same atoms, such as swaps, weren't searched in full. Charge transition levels are thermodynamic, between the lowest shapes and spins found at each charge, and include the weakly screened energy of charging a sheet in vacuum. Of the band gaps, only the screened hybrid's and G₀W₀'s have that energy too, so a level just beyond another method's edge (a negative depth) can be inside a free sheet's gap. The screened hybrid's depths can be a few tenths of an eV too large, as its gap is mostly wider than G₀W₀'s and lacks spin–orbit coupling. A substrate or a dielectric would narrow the gap, and make donors and acceptors shallower. A carrier spreads over the cell if its mean weight on the outer half of the atoms is over 60% of that on all. A charge that is only such a carrier isn't counted, and a method that doesn't hold a charge has no value for its levels. A defect that is positive at mid-gap acts as a donor, and one that is negative as an acceptor, while a neutral one may still be a deep trap. There two charges are given where a level lies within 0.1 eV, and a neutral defect's spread carrier counts as given up. The screening length is 2π times the in-plane polarisability. One-electron levels are Kohn–Sham eigenvalues above that method's valence band, aligned by the far atoms with no charge correction. They're among the ten bands on either side of the last filled one, less those that spread over the cell. Without spin or spin–orbit coupling each holds two electrons. HSE06's solid reservoirs have r²SCAN+rVV10's cells, which are scaled to its own minimum unless they hold layers, chains or molecules. In a limit that is rich in one of the host's elements, the monolayer sets the other's, and no further compound is considered. A method in which the monolayer is unstable against its elements has no such limits. Heights count from the bent sheet, and nearest atoms are in Å from the defect's middle, with z along the normal. Moments are Hirshfeld's. A small v is a vacancy.", "notes": ["In HSE06 and r²SCAN+rVV10 neutral Sc_W–H_ad is metastable, since the same atoms are lower as another defect, which is described at the end. No barrier between them was calculated, and no other neutral value is of that form.", "Sc_W–H_ad(+1) is counted, in r²SCAN+rVV10 and the runs that start from it, with a net spin of 1 μB.", "Sc_W–H_ad(+1) has another spin within 0.05 eV in HSE06, so its spin is undecided.", "Sc_W–H_ad(0) has another spin within 0.05 eV in HSE06, so its spin is undecided.", "Sc_W–H_ad(0) ended with other moments in r²SCAN+rVV10 with spin–orbit coupling than it started with.", "In HSE06 the level to the charge +2 lies well inside the valence band, and isn't listed."], "host_values": {"lattice_constants_Å": {"HSE06": [3.287], "r²SCAN+rVV10": [3.299], "rev-vdW-DF2": [3.304]}, "bonds_in_HSE06_Å": {"W–Se": [2.52]}, "band_gap_eV": {"HSE06": 2.08, "screened hybrid": 2.58, "r²SCAN+rVV10": 1.7, "rev-vdW-DF2": 1.6, "r²SCAN+rVV10 with spin–orbit coupling": 1.41, "G₀W₀ from r²SCAN, on HSE06's structure": 2.35}, "valence_band_from_the_vacuum_eV": {"HSE06": -5.47, "screened hybrid": -5.77, "r²SCAN+rVV10": -5.34, "rev-vdW-DF2": -5.31, "r²SCAN+rVV10 with spin–orbit coupling": -5.09}, "static_screening_length_in_r²SCAN+rVV10_Å": 44.1, "formation_energy_eV_per_formula_unit": {"HSE06": -1.94, "r²SCAN+rVV10": -1.62, "rev-vdW-DF2": -1.48}}, "formation_energy_when_neutral_eV": {"caution": "Some of these results are doubtful; see the notes after them.", "from hcp Sc, H₂ gas and bcc W": {"HSE06": 0.23, "r²SCAN+rVV10": -0.09, "rev-vdW-DF2": 0.11}, "on the two limits": "They are lower bounds, since a guest's own compounds with the host's elements may form first, which can raise them by several eV.", "W-rich, with Sc from hcp Sc and H from H₂ gas": {"HSE06": 0.23, "r²SCAN+rVV10": -0.09, "rev-vdW-DF2": 0.11}, "Se-rich, with Sc from hcp Sc and H from H₂ gas": {"HSE06": -1.72, "r²SCAN+rVV10": -1.72, "rev-vdW-DF2": -1.37}, "notes_on_the_results": {"caution": ["At the charge 0 the same atoms were 1.0 eV lower as another defect, in HSE06, which isn't counted."]}}, "energy_to_part_it_into_its_two_neutral_defects_eV": {"HSE06": 1.44, "r²SCAN+rVV10": 1.36, "rev-vdW-DF2": 1.43}, "charge_with_the_Fermi_level_at_mid_gap": {"HSE06": "-1", "screened hybrid": "-1", "r²SCAN+rVV10": "-1", "rev-vdW-DF2": "-1"}, "charges_stable_within_the_gap": {"HSE06": [0, -1, -2], "screened hybrid": [1, 0, -1, -2]}, "charge_transition_levels": [{"transition": "(+1/0)", "caution": "Some of these results are doubtful; see the notes after them.", "from_the_vacuum_eV": {"HSE06": -5.51, "screened hybrid": -5.52, "r²SCAN+rVV10": -5.49, "rev-vdW-DF2": -5.48, "r²SCAN+rVV10 with spin–orbit coupling": -5.41}, "above_the_valence_band_eV": {"HSE06": -0.03, "screened hybrid": 0.24, "r²SCAN+rVV10": -0.15, "rev-vdW-DF2": -0.17, "r²SCAN+rVV10 with spin–orbit coupling": -0.32}, "below_the_conduction_band_eV": {"HSE06": 2.11, "screened hybrid": 2.33, "r²SCAN+rVV10": 1.85, "rev-vdW-DF2": 1.77, "r²SCAN+rVV10 with spin–orbit coupling": 1.73}, "notes_on_the_results": {"caution": ["At the charge +1, r²SCAN+rVV10 has another shape or spin than HSE06, and rev-vdW-DF2 starts from that. At the charge +1 the same atoms were 1.0 eV lower as another defect, in r²SCAN+rVV10's rough search, which isn't counted. At the charge 0 the same atoms were 1.0 eV lower as another defect, in HSE06, which isn't counted."]}}, {"transition": "(0/-1)", "caution": "Some of these results are doubtful; see the notes after them.", "from_the_vacuum_eV": {"HSE06": -4.7, "screened hybrid": -4.72, "r²SCAN+rVV10": -4.7, "rev-vdW-DF2": -4.7, "r²SCAN+rVV10 with spin–orbit coupling": -4.6}, "above_the_valence_band_eV": {"HSE06": 0.77, "screened hybrid": 1.05, "r²SCAN+rVV10": 0.65, "rev-vdW-DF2": 0.62, "r²SCAN+rVV10 with spin–orbit coupling": 0.49}, "below_the_conduction_band_eV": {"HSE06": 1.3, "screened hybrid": 1.53, "r²SCAN+rVV10": 1.05, "rev-vdW-DF2": 0.98, "r²SCAN+rVV10 with spin–orbit coupling": 0.92}, "notes_on_the_results": {"caution": ["At the charge 0 the same atoms were 1.0 eV lower as another defect, in HSE06, which isn't counted. At the charge -1 the same atoms were 0.9 eV lower as another defect, in r²SCAN+rVV10's rough search, which isn't counted."]}}, {"transition": "(-1/-2)", "caution": "Some of these results are doubtful; see the notes after them.", "from_the_vacuum_eV": {"HSE06": -3.72, "screened hybrid": -3.75, "r²SCAN+rVV10": -3.76, "rev-vdW-DF2": -3.82, "r²SCAN+rVV10 with spin–orbit coupling": -3.71}, "above_the_valence_band_eV": {"HSE06": 1.75, "screened hybrid": 2.02, "r²SCAN+rVV10": 1.59, "rev-vdW-DF2": 1.5, "r²SCAN+rVV10 with spin–orbit coupling": 1.38}, "below_the_conduction_band_eV": {"HSE06": 0.32, "screened hybrid": 0.56, "r²SCAN+rVV10": 0.11, "rev-vdW-DF2": 0.1, "r²SCAN+rVV10 with spin–orbit coupling": 0.03}, "notes_on_the_results": {"caution": ["At the charge -1 the same atoms were 0.9 eV lower as another defect, in r²SCAN+rVV10's rough search, which isn't counted. At the charge -2 the same atoms were 0.8 eV lower as another defect, in r²SCAN+rVV10's rough search, which isn't counted."]}}], "agreement_of_the_methods": "HSE06, r²SCAN+rVV10 and rev-vdW-DF2 disagree on the sign of the formation energy from the elements, and span 0.32 eV, or 139% of the largest. HSE06, screened hybrid, r²SCAN+rVV10 and rev-vdW-DF2 agree on its charge at mid-gap. From the vacuum, the 4 functionals' (+1/0) levels span 0.04 eV, or 2% of HSE06's gap. From the vacuum, the 4 functionals' (0/-1) levels span 0.02 eV, or 1% of HSE06's gap. From the vacuum, the 4 functionals' (-1/-2) levels span 0.10 eV, or 5% of HSE06's gap.", "states": [{"charge": 1, "method": "HSE06", "net_spin_μB": 3, "structure": "One Sc lies on a site of W, with 1 H at 2.10 Å, 6 Se at 2.60 (×3), 2.64 (×2) and 2.91 Å and 6 W at 3.37 (×2), 3.39 (×2) and 3.43 (×2) Å. One H lies 1.94 Å along the normal and 0.68 Å sideways from a site of W, with 1 Se at 1.53 Å and 1 Sc at 2.10 Å. The Sc and the H are 2.10 Å apart.", "largest_moments_μB": ["W 0.38", "W 0.38", "W 0.34", "W 0.34", "W 0.26", "W 0.26", "Sc 0.25"], "Bader_charges_e": ["Sc +1.66", "H -0.09"], "one_electron_levels_in_the_gap_eV": {"HSE06": ["1.76: up, empty, 74% on W, 26% on Se", "1.99: up, empty, 54% on W, 42% on Se", "0.54: down, empty, 59% on W, 32% on Se, 7% on Sc", "0.66: down, empty, 61% on W, 30% on Se, 8% on Sc", "0.73: down, empty, 55% on W, 33% on Se, 9% on Sc"], "r²SCAN+rVV10 with spin–orbit coupling": ["0.06: empty", "0.11: empty", "0.24: empty"]}, "charge_correction_eV": 0.72, "nearest_atoms": ["Sc -0.31 0.18 -0.01", "H 0.31 -0.18 1.96", "Se 1.63 -0.94 1.85", "Se -2.05 -0.85 1.68", "Se -0.29 2.20 1.68", "Se 1.47 -0.84 -1.59", "Se -0.28 2.19 -1.67", "Se -2.03 -0.85 -1.67", "W -1.94 3.12 0.00", "W -3.67 0.12 0.00", "W 1.38 3.12 0.01", "W -2.01 -2.75 0.01", "W 1.43 -2.78 0.04", "W 3.12 0.15 0.04", "Se -0.31 -3.64 1.66", "Se 3.00 2.09 1.66"], "next_states_found": [{"higher_by_eV": {"HSE06": 0.01}, "net_spin_μB": 1, "structure": "One Sc lies on a site of W, with 1 H at 2.10 Å, 6 Se at 2.58, 2.60 (×2), 2.64 (×2) and 2.90 Å and 6 W at 3.37 (×2), 3.39 (×2) and 3.42 (×2) Å. One H lies 1.93 Å along the normal and 0.68 Å sideways from a site of W, with 1 Se at 1.53 Å and 1 Sc at 2.10 Å. The Sc and the H are 2.09 Å apart. Its moments are opposed (a broken-symmetry state), so this isn't a true gap between multiplets."}, {"higher_by_eV": {"HSE06": 0.02}, "net_spin_μB": 1, "structure": "One Sc lies 0.12 Å sideways from a site of W, with 6 Se at 2.59 (×2), 2.61 (×3) and 2.66 Å and 6 W at 3.30 (×2), 3.40 (×2) and 3.56 (×2) Å. One H lies 1.29 Å beyond the sheet's outer plane of atoms, leaning from its nearest atom, with 1 Se at 1.47 Å. The Sc and the H are 3.98 Å apart. Its moments are opposed (a broken-symmetry state), so this isn't a true gap between multiplets."}]}, {"charge": 0, "method": "HSE06", "net_spin_μB": 2, "structure": "One Sc lies 0.05 Å sideways from a site of W, with 1 H at 2.08 Å, 6 Se at 2.57, 2.59, 2.62, 2.64, 2.67 and 2.83 Å and 6 W at 3.30, 3.32, 3.37, 3.40 and 3.43 (×2) Å. One H lies 1.95 Å along the normal and 0.64 Å sideways from a site of W, with 1 Se at 1.54 Å and 1 Sc at 2.08 Å. The Sc and the H are 2.07 Å apart.", "largest_moments_μB": ["W 0.39", "W 0.36", "W 0.32", "W 0.24", "Sc 0.16", "Se 0.05"], "Bader_charges_e": ["Sc +1.65", "H -0.08"], "one_electron_levels_in_the_gap_eV": {"HSE06": ["0.11: up, filled, 66% on W, 29% on Se", "1.89: up, empty, 70% on W, 29% on Se", "0.09: down, filled, 63% on W, 30% on Se, 5% on Sc", "0.71: down, empty, 59% on W, 32% on Se, 8% on Sc", "0.85: down, empty, 57% on W, 32% on Se, 9% on Sc"], "r²SCAN+rVV10 with spin–orbit coupling": ["0.01: filled", "0.21: empty", "0.28: empty"]}, "nearest_atoms": ["Sc -0.29 0.11 -0.01", "H 0.29 -0.11 1.97", "Se 1.58 -0.94 1.84", "Se -0.29 2.19 1.67", "Se -2.04 -0.85 1.70", "Se 1.46 -0.84 -1.63", "Se -2.02 -0.85 -1.68", "Se -0.28 2.17 -1.66", "W -1.94 -2.74 0.02", "W 1.37 -2.76 0.05", "W -3.66 0.11 0.00", "W -1.94 3.11 -0.01", "W 1.37 3.12 0.00", "W 3.11 0.13 0.03", "Se 2.99 2.07 1.66", "Se -0.31 -3.68 1.70"], "next_states_found": [{"higher_by_eV": {"HSE06": 0.02}, "net_spin_μB": 0, "structure": "One Sc lies 0.05 Å sideways from a site of W, with 1 H at 2.08 Å, 6 Se at 2.57, 2.59, 2.62 (×2), 2.67 and 2.84 Å and 6 W at 3.30, 3.32, 3.37, 3.40 and 3.43 (×2) Å. One H lies 1.95 Å along the normal and 0.65 Å sideways from a site of W, with 1 Se at 1.54 Å and 1 Sc at 2.08 Å. The Sc and the H are 2.09 Å apart. Its moments are opposed (a broken-symmetry state), so this isn't a true gap between multiplets."}, {"higher_by_eV": {"HSE06": 0.06}, "net_spin_μB": 0, "structure": "One Sc lies 0.09 Å sideways from a site of W, with 1 H at 2.08 Å, 6 Se at 2.54, 2.64 (×2), 2.67 (×2) and 2.75 Å and 6 W at 3.25 (×2), 3.36 (×2) and 3.48 (×2) Å. One H lies 2.00 Å along the normal and 0.61 Å sideways from a site of W, with 1 Se at 1.54 Å and 1 Sc at 2.08 Å. The Sc and the H are 2.08 Å apart."}]}, {"charge": -1, "method": "HSE06", "net_spin_μB": 1, "structure": "One Sc lies on a site of W, with 1 H at 2.05 Å, 6 Se at 2.56, 2.62 (×2), 2.65 (×2) and 2.78 Å and 6 W at 3.31 (×2), 3.35 (×2) and 3.41 (×2) Å. One H lies 1.95 Å along the normal and 0.58 Å sideways from a site of W, with 1 Se at 1.55 Å and 1 Sc at 2.05 Å. The Sc and the H are 2.05 Å apart.", "largest_moments_μB": ["W 0.34", "W 0.34", "Sc 0.08"], "Bader_charges_e": ["Sc +1.64", "H -0.08"], "one_electron_levels_in_the_gap_eV": {"HSE06": ["0.08: up, filled, 52% on W, 37% on Se, 8% on Sc", "0.19: up, filled, 62% on W, 32% on Se", "0.25: up, filled, 65% on W, 29% on Se, 5% on Sc", "0.10: down, filled, 58% on W, 34% on Se, 6% on Sc", "0.26: down, filled, 64% on W, 30% on Se, 6% on Sc", "1.00: down, empty, 57% on W, 33% on Se, 8% on Sc"], "r²SCAN+rVV10 with spin–orbit coupling": ["0.10: filled", "0.19: filled", "0.43: empty"]}, "charge_correction_eV": 0.76, "nearest_atoms": ["Sc -0.23 0.14 -0.01", "H 0.23 -0.14 1.97", "Se 1.58 -0.90 1.82", "Se -2.01 -0.85 1.68", "Se -0.26 2.18 1.68", "Se 1.46 -0.84 -1.66", "Se -0.26 2.16 -1.67", "Se -2.00 -0.85 -1.67", "W 3.08 0.18 0.04", "W 1.39 -2.75 0.04", "W 1.43 3.05 0.01", "W -1.93 -2.75 0.01", "W -1.89 3.12 0.00", "W -3.64 0.09 0.00", "Se -0.28 -3.67 1.69", "Se 3.04 2.08 1.69"], "next_states_found": [{"higher_by_eV": {"HSE06": 0.16}, "net_spin_μB": 1, "structure": "One Sc lies on a site of W, with 6 Se at 2.60 (×3), 2.62 (×2) and 2.65 Å and 6 W at 3.35 (×4) and 3.41 (×2) Å. One H lies 1.21 Å beyond the sheet's outer plane of atoms, leaning from its nearest atom, with 1 Se at 1.48 Å. The Sc and the H are 4.09 Å apart."}]}, {"charge": -2, "method": "HSE06", "net_spin_μB": 0, "structure": "One Sc lies on a site of W, with 1 H at 2.02 Å, 6 Se at 2.60 (×3), 2.64 (×2) and 2.79 Å and 6 W at 3.33 (×4) and 3.36 (×2) Å. One H lies 1.91 Å along the normal and 0.52 Å sideways from a site of W, with 1 Se at 1.59 Å and 1 Sc at 2.02 Å. The Sc and the H are 2.02 Å apart.", "Bader_charges_e": ["Sc +1.63", "H -0.06"], "one_electron_levels_in_the_gap_eV": {"HSE06": ["0.22: filled, 54% on W, 36% on Se, 7% on Sc", "0.46 (×2): filled, 58% on W, 33% on Se, 7% on Sc"], "r²SCAN+rVV10 with spin–orbit coupling": ["0.04 (×2): filled", "0.15 (×2): filled", "0.36 (×2): filled"]}, "charge_correction_eV": 3.03, "nearest_atoms": ["Sc 0.23 0.13 -0.03", "H -0.23 -0.13 1.92", "Se -1.60 -0.93 1.79", "Se 0.22 2.13 1.69", "Se 1.96 -0.87 1.69", "Se -1.51 -0.87 -1.66", "Se 0.21 2.12 -1.70", "Se 1.95 -0.88 -1.70", "W 3.56 0.11 0.00", "W 1.88 3.03 0.00", "W -1.45 3.02 0.01", "W 1.90 -2.77 0.01", "W -1.45 -2.78 0.03", "W -3.13 0.13 0.03", "Se -3.07 2.04 1.67", "Se 0.24 -3.68 1.67"], "next_states_found": [{"higher_by_eV": {"HSE06": 0.2}, "net_spin_μB": 0, "structure": "One Sc lies 0.10 Å sideways from a site of W, with 6 Se at 2.58 (×2), 2.60 (×2), 2.62 and 2.65 Å and 6 W at 3.27 (×2), 3.35 (×2) and 3.47 (×2) Å. One H lies 1.20 Å beyond the sheet's outer plane of atoms, leaning from its nearest atom, with 1 Se at 1.48 Å. The Sc and the H are 4.08 Å apart."}]}], "lowest_neutral_shapes_of_the_search": [{"method": "r²SCAN+rVV10, roughly, in the small cell", "above_the_lowest_eV": 0.0, "net_spin_μB": 2, "structure": "One Sc lies on a site of W, with 1 H at 2.06 Å, 6 Se at 2.57, 2.59, 2.62, 2.64, 2.68 and 2.81 Å and 6 W at 3.31 (×2), 3.37, 3.39 and 3.41 (×2) Å. One H lies 1.91 Å along the normal and 0.68 Å sideways from a site of W, with 1 Se at 1.56 Å and 1 Sc at 2.06 Å. The Sc and the H are 2.05 Å apart."}, {"method": "r²SCAN+rVV10, roughly, in the small cell", "above_the_lowest_eV": 0.04, "net_spin_μB": 0, "structure": "One Sc lies 0.10 Å sideways from a site of W, with 1 H at 2.07 Å, 6 Se at 2.54, 2.64 (×2), 2.67 (×2) and 2.75 Å and 6 W at 3.25 (×2), 3.36 (×2), 3.47 and 3.50 Å. One H lies 1.99 Å along the normal and 0.60 Å sideways from a site of W, with 1 Se at 1.55 Å and 1 Sc at 2.07 Å. The Sc and the H are 2.06 Å apart."}, {"method": "r²SCAN+rVV10, roughly, in the small cell", "above_the_lowest_eV": 0.11, "net_spin_μB": 0, "structure": "One Sc lies 0.08 Å sideways from a site of W, with 6 Se at 2.57, 2.59 (×2), 2.62 and 2.64 (×2) Å and 6 W at 3.30 (×2), 3.34, 3.42, 3.45 and 3.51 Å. One H lies 1.26 Å beyond the sheet's outer plane of atoms, leaning from its nearest atom, with 1 Se at 1.48 Å. The Sc and the H are 4.04 Å apart."}, {"method": "r²SCAN+rVV10, roughly, in the small cell", "above_the_lowest_eV": 0.36, "net_spin_μB": 2, "structure": "One Sc lies on a site of W, with 6 Se at 2.60 (×3), 2.62 (×2) and 2.64 Å and 6 W at 3.33 (×2), 3.35, 3.41 (×2) and 3.42 Å. One H lies 0.15 Å beyond the sheet's outer plane of atoms, bridging two atoms, with 1 Se at 1.66 Å and 1 W at 1.83 Å. The Sc and the H are 3.56 Å apart."}], "the_same_neutral_atoms_as_another_defect": {"lower_by_eV": {"HSE06": 0.99, "r²SCAN+rVV10": 1.02}, "method": "HSE06", "net_spin_μB": 2, "structure": "One Sc lies on a site of W, with 1 H at 2.04 Å, 6 Se at 2.63 Å and 6 W at 3.35 (×2) and 3.38 (×4) Å. One H lies in the sheet's middle plane, in a hollow, with 2 W at 1.87 Å and 1 Sc at 2.04 Å. The Sc and the H are 2.03 Å apart."}, "run_times": ["r²SCAN+rVV10 single point in our DFT code (48 atoms): 18 s on 4 vCPUs (AMD EPYC).", "r²SCAN+rVV10 rough relaxations of the search, up to eight in turn, in our DFT code, 17 runs (49 atoms): 82 to 1,689 s each on 4 vCPUs (AMD EPYC 9755).", "relaxations with a learned potential, and not DFT (49 atoms): 3 s on one shared H100.", "r²SCAN+rVV10 single point in our DFT code, 7 runs (108 to 109 atoms): 47 to 212 s each on 16 vCPUs (AMD EPYC, AMD EPYC 9755, Intel Xeon 6975P-C).", "r²SCAN+rVV10 relaxation in our DFT code, 20 runs (109 atoms): 131 to 519 s each on 16 vCPUs (AMD EPYC 9755, Intel Xeon 6975P-C).", "HSE06 single point in our DFT code (108 atoms): 17 s on one H200.", "HSE06 relaxation in our DFT code, 18 runs (109 atoms): 16 to 39 s each on one H100.", "r²SCAN+rVV10 search for a lower electronic state in our DFT code, 9 runs (109 atoms): 559 to 960 s each on 16 vCPUs (AMD EPYC 9755, Intel Xeon 6975P-C).", "HSE06 search for a lower electronic state in our DFT code, 8 runs (109 atoms): 55 to 82 s each on one H100.", "screened hybrid single point in our DFT code (108 atoms): 36 s on one H200.", "screened hybrid single point with a search for a lower electronic state in our DFT code, 5 runs (109 atoms): 59 to 175 s each on one H100.", "rev-vdW-DF2 single point in our DFT code (108 atoms): 42 s on 16 vCPUs (AMD EPYC).", "rev-vdW-DF2 relaxation with a search for a lower electronic state in our DFT code, 5 runs (109 atoms): 166 to 832 s each on 16 vCPUs (AMD EPYC 9755).", "r²SCAN+rVV10 spin–orbit single point in our DFT code (108 atoms): 15 s on one H200.", "r²SCAN+rVV10 spin–orbit single point with a search for a lower electronic state in our DFT code, 5 runs (109 atoms): 29 to 128 s each on one H100."]}